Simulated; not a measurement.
{"formula": "NaW6CCl18", "space_group": "P1", "property": "band gap and magnetic moments under pressure", "method": {"name": "r²SCAN+U+rVV10 (U = 3 eV on W), from cells of slightly less and more volume with the shape and atoms relaxed, at 0 K", "program": "dft", "known_error": "In our tests of r²SCAN on nine mostly stiff crystals without moments, the gap's dE/d ln V was on average 1.0 eV from the measured one and its dE/dP 7 meV per GPa, though a soft crystal's error per GPa can be many times that, and those tests say nothing of a magnet's slopes."}, "notes": ["The slopes leave out spin–orbit coupling, which can change them.", "The remaining notes are on the crystal's structure and ground state.", "The magnetic orders were compared without spin–orbit coupling, which is strong on W, and can change which is lowest.", "r²SCAN+U+rVV10 can choose the wrong magnetic order, or give one to a crystal that really has none.", "With a U, an order of the d orbitals can distort a crystal far more than it really does."], "caution": "Some of these results are doubtful; see the notes after them.", "values": {"gap_slope_with_pressure_meV_per_GPa": -31.5, "gap_slope_with_log_volume_eV": 0.55, "least_direct_gap_slope_with_log_volume_eV": 0.41, "log_moment_slope_with_log_volume": 0.36, "hydrostatic_bulk_modulus_GPa": 17.3}, "structure": {"cell": {"a": 9.098, "b": 9.11, "c": 17.438, "alpha": 89.58, "beta": 89.14, "gamma": 60.15}, "sites": [["Na", "1a", 0, 0, 0], ["Na", "1a", 0.0039, 0.9919, 0.5001], ["W", "1a", 0.1602, 0.2991, 0.8311], ["W", "1a", 0.1642, 0.2909, 0.6645], ["W", "1a", 0.2971, 0.5319, 0.6662], ["W", "1a", 0.2984, 0.5369, 0.833], ["W", "1a", 0.4591, 0.8336, 0.1638], ["W", "1a", 0.4617, 0.8353, 0.3305], ["W", "1a", 0.5377, 0.152, 0.6658], ["W", "1a", 0.5401, 0.1655, 0.8317], ["W", "1a", 0.6928, 0.4606, 0.1663], ["W", "1a", 0.7074, 0.4559, 0.3323], ["W", "1a", 0.8328, 0.7015, 0.1661], ["W", "1a", 0.8375, 0.6977, 0.3327], ["C", "1a", 0.3417, 0.3224, 0.7487], ["C", "1a", 0.6668, 0.6554, 0.2486], ["Cl", "1a", 0.039, 0.7377, 0.4034], ["Cl", "1a", 0.0385, 0.7387, 0.095], ["Cl", "1a", 0.071, 0.7347, 0.7491], ["Cl", "1a", 0.0729, 0.5124, 0.2473], ["Cl", "1a", 0.0944, 0.5268, 0.9207], ["Cl", "1a", 0.1029, 0.5208, 0.5762], ["Cl", "1a", 0.1885, 0.0667, 0.7503], ["Cl", "1a", 0.2198, 0.0408, 0.4013], ["Cl", "1a", 0.2208, 0.04, 0.0922], ["Cl", "1a", 0.2589, 0.7787, 0.904], ["Cl", "1a", 0.2585, 0.8075, 0.2495], ["Cl", "1a", 0.2627, 0.7723, 0.5948], ["Cl", "1a", 0.3712, 0.1026, 0.9188], ["Cl", "1a", 0.3762, 0.0885, 0.5773], ["Cl", "1a", 0.4103, 0.0709, 0.2467], ["Cl", "1a", 0.469, 0.6226, 0.0772], ["Cl", "1a", 0.4749, 0.6231, 0.4189], ["Cl", "1a", 0.4856, 0.5849, 0.7469], ["Cl", "1a", 0.5145, 0.4065, 0.2534], ["Cl", "1a", 0.5271, 0.3728, 0.9205], ["Cl", "1a", 0.5287, 0.3619, 0.5784], ["Cl", "1a", 0.5898, 0.9223, 0.7527], ["Cl", "1a", 0.6235, 0.8997, 0.4198], ["Cl", "1a", 0.6288, 0.8962, 0.0752], ["Cl", "1a", 0.7272, 0.221, 0.0964], ["Cl", "1a", 0.7404, 0.1844, 0.745], ["Cl", "1a", 0.7454, 0.2151, 0.4034], ["Cl", "1a", 0.7781, 0.9454, 0.5955], ["Cl", "1a", 0.7803, 0.9652, 0.9016], ["Cl", "1a", 0.8088, 0.9267, 0.2485], ["Cl", "1a", 0.8945, 0.4712, 0.0791], ["Cl", "1a", 0.901, 0.4681, 0.421], ["Cl", "1a", 0.9265, 0.2572, 0.2462], ["Cl", "1a", 0.9255, 0.4806, 0.748], ["Cl", "1a", 0.9531, 0.2639, 0.9028], ["Cl", "1a", 0.9596, 0.2557, 0.5934]], "relaxed_in": "r²SCAN+U+rVV10 (U = 3 eV on W)", "starting_structure": "a calculated one from the Materials Project"}, "ground_state": {"method": "r²SCAN+U+rVV10", "program": "dft", "energy_above_hull_meV_per_atom": 172, "band_gap_eV": 1.29, "band_gap_with_spin_orbit_eV": 1.24, "magnetic_order": "ferrimagnetic"}, "notes_on_the_results": {"notes": ["With 2% less and more volume (steps of 0.02 in ln V), and the shape and atoms relaxed, in the same magnetic order, the pressure changes by +0.38 and −0.31 GPa, which is a bulk modulus of 17.3 GPa. Each 1% of volume changes a by 0.37%, b by 0.37% and c by 0.26%, and the angles too.", "The r²SCAN+U+rVV10 gap changes by −12 meV when squeezed and by +10 meV when stretched, so dE/d ln V is 0.55 eV and dE/dP is −31.5 meV per GPa.", "The least direct gap changes by −9 meV when squeezed and by +8 meV when stretched, so its dE/d ln V is 0.41 eV and its dE/dP is −23.8 meV per GPa.", "The integral of the spin density's size, which is 0.49 μB per atom, changes by −0.77% when squeezed and by +0.68% when stretched, so d ln m/d ln V is 0.36. The net moment doesn't change.", "A slope of under 1 eV in the volume is within the method's error, so even its sign is unsure.", "The remaining notes are on the crystal's structure and ground state.", "The crystal's relaxation began in space group P6_3/m with 52 atoms in the primitive cell, and didn't keep that symmetry.", "The lowest calculated mixture of competing phases rests on the fitted energy of W, with which that metal's compounds are usually off by 0.1 eV for each of its atoms, and seldom by over 0.3. Alloys and other metal-rich compounds of W are left out in r²SCAN+U+rVV10, and one of them might lower the mixture.", "A U works against bonds between atoms of Mo or W, and favours moments in their place. In this crystal, atoms of Mo or W have moments, and their polyhedra share edges or faces. Not all such neighbours really bond. But if these do, their moments, their couplings and the gap may be false, and a form with shorter bonds may be more stable.", "The gap in r²SCAN+U+rVV10 may be too narrow, but a U on Mo or W can also open a gap in a crystal that is really a metal."]}, "run_times": {"this_property": ["r²SCAN+U+rVV10 relaxation in a fixed cell, 11 runs (52 atoms, 32 k-points, spin-polarised): from 93 s (1 step) to 16 min (8 steps) on 16 vCPUs, summing to 73 min.", "r²SCAN+U+rVV10 single point with band energies, 3 runs (52 atoms, 32 k-points, bands at 29 k-points, spin-polarised): 99 s to 4.0 min each on 16 vCPUs, summing to 7.9 min.", "Together these used 22 vCPU-hours."]}}